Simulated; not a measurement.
{"material": "amorphous SiO₂/largely crystalline HfO₂ with an oxide layer of 75% Ti and 25% Pr", "family": "dipole layers between amorphous silica and largely crystalline hafnia", "design": {"dopant": "Ti", "codopant": "Pr", "share": 25}, "added_cations_1e14_per_cm2": {"Pr": 1.81, "Ti": 5.44}, "method": "Learned potentials made this structure. NEP89 quenched the two films, and PET-MAD relaxed them, and then, with every mass set to 25 u, melted the middle of the stack at 5000 K, held it at 3200 K for 4.5 ps, cooled it to 1400 K in 9 ps and then to 100 K, and relaxed it. r²SCAN in our DFT code at 500 eV (PAW, Γ point, dipole correction) then relaxed it for up to 12 steps, towards 0.12 eV/Å. Atoms tagged 0 stayed where the potentials put them, and those tagged 2 moved as one body. The undoped stacks' and crystalline oxides' values were calculated beforehand in our DFT code, with the same PAW files. A threshold shift is the vacuum step of a blank, which is the same stack with a layer of HfO₂, less this stack's. The learned potential is poor for open 4f shells, so it melted La in place of Pr, and only the DFT relaxation tells the two apart. There Pr is trivalent, with its 4f electrons held in the core, so their levels are left out of the gap.", "check_against_measurements": "This method missed its check: for six elements, differences between mean shifts were 0.32 V off, where 0.25 was allowed and predicting no change gives 0.44. That supports a large change's direction, and not its size. The other quantities are unchecked. No measured shift was compared for Pr. Measured with Ti alone, in other stacks: about +0.25 V for 1 nm of its oxide (Maeng et al., Applied Physics Letters 96, 082905, 2010).", "limits": "There is no silicon channel, gate metal or fixed charge, and the layer was put at the interface by hand. The potentials have no explicit long-range electrostatics. PET-MAD's energies favour large dipoles more than r²SCAN's do, so it probably exaggerates differences between layers. The slab's free faces can set its gap. The melt's height is fixed by an assumed volume for each oxide, which the added thickness mostly repeats.", "note": "This is one small glass. Its step scatters from glass to glass by 0.6 to 1.2 V, depending on the layer, so only the mean of many is a prediction. A state's shares are as our DFT code divides it among the atoms, and another division would give other shares.", "caution": "Some of these results are doubtful; see the notes after them.", "zero_of_the_shifts": "The blank only adds HfO₂ to HfO₂, which should shift nothing, yet its vacuum step lies 0.26 ± 0.05 V from that of the stack with no layer, for an unknown cause. So the zero of these shifts is unsure by about that much, and those from the blank were mostly more negative than the measured ones. This layer's mean shift is negative from the blank and positive from the stack with no layer, so the calculation doesn't show which way it moves a threshold.", "threshold_shift_of_all_cells_V": {"mean": -0.144, "standard_error": 0.068, "cells": 127, "mean_from_the_stack_with_no_layer": 0.122}, "r2SCAN": {"vacuum_step_hafnia_less_silica_eV": -1.686, "slab_gap_eV": 3.459, "highest_filled_state_shares": {"O": 0.95, "Si": 0.0, "Hf": 0.04, "Pr": 0.01, "Ti": 0.01}, "lowest_empty_state_shares": {"O": 0.19, "Si": 0.0, "Hf": 0.02, "Pr": 0.0, "Ti": 0.78}, "threshold_shift_V": -0.22, "largest_force_left_eV_per_angstrom": 0.084, "dopants": {"Pr": {"effective_coordination_number": 6.63, "oxygen_bond_angstrom": 2.452, "share_of_its_oxygens_on_Si": 0.17, "share_of_its_oxygens_on_Hf": 0.75}, "Ti": {"effective_coordination_number": 4.23, "oxygen_bond_angstrom": 1.862, "share_of_its_oxygens_on_Si": 0.27, "share_of_its_oxygens_on_Hf": 0.65}}, "Si_O_Si_bridges": 42, "oxygens_on_one_Si": 12, "O_O_bonds": 0}, "structure_from_the_learned_potentials": {"cell_angstrom": [10.5, 10.5, 29.0], "elements": "O O O O O Si O Si O O O O Si O Si O Si O Si O O O O Si O Si Si Si O Si O O O Si O Si Si O Si Si O O Si O O Si O Si O O O O O O O Si Si O O O O Si O O O O O O Si O O Si O Hf O O O O Hf Hf O O Hf O O Hf O O Hf O Hf O O O O O Hf O Hf O O O O O O O Hf O O O Hf Hf Hf O O Hf O Hf Hf O O O Hf Hf Hf O O O O O O Hf Hf Hf O O Hf O O O O O O Hf O O Pr Ti O O O O O O O Ti Ti O O Ti O O O Pr O Ti Ti", "tags": "00010111010101100110000000010110111000000010110111001100010111111011110112222121121122112121222212112222122121122112121222111122211211121111121211111111111111111111111", "positions_angstrom": [[1.98, 3.914, 7.862], [7.871, 2.614, 7.98], [5.545, 5.747, 6.484], [5.683, 8.386, 10.463], [4.013, 0.08, 5.903], [0.165, 5.517, 13.252], [3.062, 4.359, 10.41], [1.972, 5.424, 10.96], [9.98, 6.447, 5.102], [10.417, 4.652, 14.617], [4.756, 4.007, 8.251], [7.369, 3.88, 12.539], [0.583, 4.335, 8.591], [7.382, 9.908, 9.344], [6.595, 0.831, 13.222], [0.914, 9.46, 8.841], [7.845, 2.907, 6.364], [0.279, 6.977, 13.953], [2.074, 10.448, 9.428], [8.814, 4.104, 5.843], [8.344, 1.584, 5.529], [6.611, 7.559, 8.161], [1.002, 4.284, 5.448], [5.262, 9.753, 6.52], [1.362, 9.98, 6.327], [8.335, 0.04, 6.051], [10.143, 5.045, 5.942], [0.376, 10.479, 11.663], [5.351, 8.254, 5.896], [5.626, 6.908, 11.11], [1.255, 0.823, 10.548], [2.798, 0.661, 8.155], [1.5, 5.218, 16.77], [8.104, 0.143, 10.592], [6.036, 10.072, 14.098], [9.176, 7.733, 5.74], [5.084, 4.227, 6.682], [10.095, 8.07, 7.037], [2.203, 3.553, 6.274], [0.196, 9.522, 7.392], [6.27, 3.27, 6.114], [4.989, 9.603, 8.107], [5.754, 3.542, 12.488], [9.394, 0.018, 7.306], [8.475, 1.684, 10.301], [4.557, 4.432, 9.811], [2.123, 1.965, 5.969], [4.464, 9.71, 14.379], [0.009, 0.904, 12.954], [5.01, 5.973, 9.949], [6.756, 10.362, 6.391], [8.835, 9.25, 5.122], [7.099, 0.179, 11.852], [9.48, 9.926, 11.02], [10.26, 2.956, 8.764], [2.582, 0.539, 6.556], [6.294, 7.138, 6.613], [3.18, 9.587, 10.227], [7.734, 7.048, 5.932], [2.108, 3.043, 15.533], [8.328, 4.283, 10.081], [8.062, 4.969, 11.538], [7.082, 6.267, 11.46], [2.451, 6.949, 10.998], [1.49, 5.028, 12.465], [10.331, 5.324, 7.544], [5.412, 3.558, 10.887], [0.732, 5.177, 9.943], [8.726, 2.901, 9.305], [9.428, 5.431, 12.223], [3.7, 4.014, 5.865], [6.159, 8.885, 9.012], [3.329, 10.236, 18.418], [1.831, 7.283, 22.37], [5.328, 0.6, 23.898], [0.08, 0.914, 22.072], [5.327, 3.407, 23.836], [1.482, 0.182, 16.73], [8.831, 2.033, 22.366], [2.874, 9.207, 16.682], [3.984, 0.095, 15.647], [1.828, 0.6, 23.893], [1.956, 6.38, 18.443], [8.727, 7.429, 20.287], [5.332, 8.66, 23.844], [5.332, 7.284, 22.375], [5.447, 4.738, 19.922], [6.843, 7.255, 14.715], [3.581, 9.949, 23.47], [5.195, 7.366, 20.253], [0.082, 9.951, 23.468], [6.722, 9.618, 16.727], [3.58, 0.915, 22.078], [8.831, 5.848, 23.896], [5.326, 5.847, 23.898], [7.084, 8.692, 21.893], [0.066, 6.551, 15.885], [0.08, 6.167, 22.076], [8.621, 6.289, 18.365], [9.008, 9.764, 14.905], [1.829, 5.847, 23.891], [3.58, 6.167, 22.076], [1.827, 3.407, 23.831], [7.08, 6.168, 22.083], [3.608, 4.975, 18.301], [3.574, 3.437, 21.881], [0.078, 4.696, 23.46], [5.659, 9.85, 19.668], [0.08, 8.687, 21.89], [0.026, 7.132, 18.512], [10.378, 8.764, 19.795], [3.576, 4.697, 23.462], [5.329, 2.033, 22.369], [0.806, 10.435, 19.321], [9.721, 2.262, 15.681], [7.082, 9.95, 23.474], [3.393, 2.42, 18.032], [1.829, 2.032, 22.362], [7.187, 3.496, 19.676], [1.834, 8.658, 23.839], [8.829, 3.409, 23.834], [0.075, 3.438, 21.877], [3.656, 3.489, 19.791], [5.122, 6.494, 14.384], [0.052, 3.453, 19.789], [3.723, 7.655, 18.118], [7.078, 3.441, 21.883], [7.08, 0.918, 22.084], [8.832, 8.659, 23.848], [8.856, 2.319, 20.298], [0.57, 2.665, 17.946], [7.078, 4.698, 23.467], [3.705, 3.822, 16.485], [3.864, 8.848, 19.836], [8.924, 4.741, 19.652], [8.835, 0.601, 23.895], [5.358, 6.149, 18.487], [1.887, 2.294, 20.23], [5.334, 2.832, 16.14], [5.514, 2.013, 12.995], [8.594, 9.755, 19.413], [3.589, 8.691, 21.888], [6.972, 5.022, 17.924], [8.832, 7.286, 22.376], [5.295, 2.254, 20.139], [9.456, 4.992, 16.908], [5.533, 0.923, 17.737], [9.477, 0.917, 14.46], [3.687, 9.752, 12.994], [5.092, 4.622, 13.487], [1.505, 4.913, 19.728], [6.95, 7.514, 18.438], [1.247, 9.179, 12.076], [4.708, 7.178, 12.431], [7.299, 2.413, 18.002], [0.544, 3.553, 16.178], [2.924, 8.609, 11.71], [1.54, 7.762, 16.577], [8.888, 7.519, 16.529], [7.186, 8.788, 19.846], [7.776, 1.542, 14.091], [4.761, 5.612, 16.163], [4.12, 8.223, 15.059], [7.557, 3.586, 16.03], [1.933, 7.818, 20.118], [1.712, 1.079, 18.255], [7.69, 8.669, 15.654]]}, "structure_after_r2SCAN": {"cell_angstrom": [10.5, 10.5, 29.0], "elements": "O O O O O Si O Si O O O O Si O Si O Si O Si O O O O Si O Si Si Si O Si O O O Si O Si Si O Si Si O O Si O O Si O Si O O O O O O O Si Si O O O O Si O O O O O O Si O O Si O Hf O O O O Hf Hf O O Hf O O Hf O O Hf O Hf O O O O O Hf O Hf O O O O O O O Hf O O O Hf Hf Hf O O Hf O Hf Hf O O O Hf Hf Hf O O O O O O Hf Hf Hf O O Hf O O O O O O Hf O O Pr Ti O O O O O O O Ti Ti O O Ti O O O Pr O Ti Ti", "tags": "00010111010101100110000000010110111000000010110111001100010111111011110112222121121122112121222212112222122121122112121222111122211211121111121211111111111111111111111", "positions_angstrom": [[1.98, 3.914, 7.862], [7.871, 2.614, 7.98], [5.545, 5.747, 6.484], [5.71, 8.257, 10.486], [4.013, 0.08, 5.903], [0.279, 5.11, 13.292], [3.124, 4.254, 10.37], [2.045, 5.291, 10.954], [9.98, 6.447, 5.102], [10.685, 4.126, 14.595], [4.756, 4.007, 8.251], [7.312, 3.706, 12.526], [0.583, 4.335, 8.591], [7.333, 9.883, 9.311], [6.61, 0.513, 13.217], [0.914, 9.46, 8.841], [7.845, 2.907, 6.364], [0.329, 6.53, 14.072], [2.108, 10.41, 9.423], [8.814, 4.104, 5.843], [8.344, 1.584, 5.529], [6.611, 7.559, 8.161], [1.002, 4.284, 5.448], [5.262, 9.753, 6.52], [1.362, 9.98, 6.327], [8.335, 0.04, 6.051], [10.143, 5.045, 5.942], [0.372, 10.325, 11.569], [5.351, 8.254, 5.896], [5.798, 6.783, 11.179], [1.299, 0.754, 10.577], [2.798, 0.661, 8.155], [1.652, 4.531, 16.809], [8.134, 0.055, 10.532], [6.027, 9.707, 13.983], [9.176, 7.733, 5.74], [5.084, 4.227, 6.682], [10.095, 8.07, 7.037], [2.203, 3.553, 6.274], [0.196, 9.522, 7.392], [6.27, 3.27, 6.114], [4.989, 9.603, 8.107], [5.734, 3.245, 12.427], [9.394, 0.018, 7.306], [8.489, 1.604, 10.28], [4.636, 4.298, 9.831], [2.123, 1.965, 5.969], [4.522, 9.276, 14.404], [-0.043, 0.641, 12.911], [5.207, 5.78, 10.066], [6.756, 10.362, 6.391], [8.835, 9.25, 5.122], [7.225, -0.032, 11.854], [9.52, 9.806, 10.838], [10.26, 2.956, 8.764], [2.582, 0.539, 6.556], [6.294, 7.138, 6.613], [3.202, 9.521, 10.217], [7.734, 7.048, 5.932], [2.263, 2.407, 15.49], [8.321, 4.196, 10.101], [8.105, 4.796, 11.594], [7.292, 6.202, 11.514], [2.596, 6.794, 11.036], [1.606, 4.805, 12.436], [10.331, 5.324, 7.544], [5.406, 3.263, 10.827], [0.777, 5.154, 9.954], [8.733, 2.844, 9.303], [9.504, 5.016, 12.33], [3.7, 4.014, 5.865], [6.122, 8.843, 9.032], [3.481, 9.57, 18.466], [1.997, 6.501, 22.346], [5.495, -0.182, 23.874], [0.247, 0.132, 22.048], [5.494, 2.626, 23.812], [1.646, -0.489, 16.734], [8.998, 1.251, 22.341], [3.035, 8.562, 16.718], [4.144, -0.446, 15.769], [1.995, -0.181, 23.869], [2.153, 5.656, 18.478], [8.896, 6.666, 20.257], [5.498, 7.879, 23.82], [5.498, 6.502, 22.351], [5.6, 3.996, 19.899], [6.984, 6.692, 14.76], [3.748, 9.167, 23.446], [5.354, 6.628, 20.243], [0.249, 9.169, 23.444], [6.859, 9.016, 16.677], [3.746, 0.133, 22.054], [8.997, 5.066, 23.871], [5.492, 5.065, 23.874], [7.251, 7.91, 21.869], [0.232, 5.942, 15.963], [0.247, 5.385, 22.052], [8.765, 5.586, 18.354], [9.068, 9.239, 14.814], [1.995, 5.065, 23.867], [3.746, 5.386, 22.051], [1.993, 2.626, 23.807], [7.246, 5.386, 22.059], [3.785, 4.287, 18.291], [3.74, 2.655, 21.857], [0.244, 3.915, 23.436], [5.834, 9.117, 19.63], [0.246, 7.906, 21.866], [0.207, 6.358, 18.492], [10.563, 8.002, 19.782], [3.743, 3.915, 23.438], [5.496, 1.251, 22.345], [0.961, 9.662, 19.281], [9.831, 1.675, 15.684], [7.248, 9.168, 23.45], [3.542, 1.755, 17.989], [1.996, 1.25, 22.338], [7.352, 2.756, 19.661], [2.0, 7.877, 23.815], [8.996, 2.627, 23.81], [0.242, 2.656, 21.853], [3.805, 2.775, 19.762], [5.217, 6.038, 14.399], [0.212, 2.717, 19.773], [3.901, 6.98, 18.126], [7.245, 2.66, 21.859], [7.247, 0.136, 22.06], [8.998, 7.878, 23.823], [9.029, 1.575, 20.274], [0.732, 1.984, 17.919], [7.245, 3.916, 23.443], [3.858, 3.2, 16.444], [4.047, 8.144, 19.832], [9.112, 3.992, 19.59], [9.002, -0.18, 23.871], [5.521, 5.446, 18.475], [2.048, 1.508, 20.197], [5.474, 2.219, 16.125], [5.565, 1.711, 12.949], [8.789, 9.011, 19.443], [3.756, 7.909, 21.864], [7.135, 4.322, 17.939], [8.998, 6.505, 22.351], [5.449, 1.502, 20.1], [9.578, 4.356, 16.844], [5.62, 0.282, 17.743], [9.483, 0.417, 14.421], [3.592, 9.417, 13.119], [4.959, 4.25, 13.416], [1.74, 4.141, 19.75], [7.104, 6.827, 18.413], [1.205, 8.994, 11.962], [4.941, 6.934, 12.534], [7.454, 1.69, 17.996], [0.712, 2.933, 16.133], [2.898, 8.489, 11.67], [1.751, 7.085, 16.629], [9.073, 6.943, 16.601], [7.359, 8.069, 19.833], [7.781, 1.145, 14.17], [4.905, 5.03, 16.161], [4.223, 7.747, 15.041], [7.716, 2.91, 16.071], [2.099, 7.065, 20.118], [1.853, 0.393, 18.271], [7.889, 8.06, 15.679]]}, "notes_on_the_results": {"known_limit": "Where our DFT code holds a lanthanide's 4f shell in the core, it uses pslibrary's PAW files with an added f projector. That projector was set by agreement with VASP, so a repeat in VASP isn't wholly independent. "}, "run_times": ["melt and quench of 2 cells with the learned potential PET-MAD, 64 runs (167 atoms): 2,218 to 6,392 s each on 4 vCPUs (AMD EPYC, Intel Xeon).", "r²SCAN relaxation in our DFT code, 128 runs (167 atoms): 130 to 1,013 s each on 16 vCPUs (AMD EPYC, Intel Xeon).", "HSE06 single point in our DFT code, 4 runs (167 atoms): 500 to 757 s each on 16 vCPUs (AMD EPYC)."]}